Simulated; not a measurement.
{"formula": "Li2Si2O5", "space_group": "Ccc2", "property": "electronic permittivity and Born charges", "method": {"name": "HSE06 perturbation theory, with the ions held, on the structure from r²SCAN", "program": "dft", "known_error": "In our tests of HSE06 on 19 crystals without moments, the electronic permittivity was typically 2% from the measured one, and at worst 35% too low."}, "notes": ["The indices and the reflectance, at normal incidence, hold well below the gap and above the vibrations, and the polarisability is by Clausius and Mossotti's relation. A single permittivity is a mean over directions, and the single index and the reflectance follow from the mean electronic permittivity. The principal indices are listed lowest first, and the birefringence is their spread.", "Tensors have x along a and y in the plane of a and b, and a Born tensor is that of the atom at its site's listed position, with a row for each direction of the field. An element's sites are numbered in the structure's order.", "The structure's stability wasn't tested in HSE06.", "The remaining notes are on the crystal's structure and ground state.", "The gap in r²SCAN is typically 20 to 30% too narrow, by our tests."], "values": {"electronic_permittivity": 2.37, "refractive_index": 1.54, "principal_refractive_indices": [1.533, 1.537, 1.546], "birefringence": 0.012, "reflectance_below_the_gap": 0.045, "electronic_polarisability_Å3_per_formula_unit": 7.59, "electronic_permittivity_tensor": [[2.35, 0, 0], [0, 2.36, 0], [0, 0, 2.39]], "born_charges_e": [{"site": "Li", "mean": 1.05, "tensor": [[1.06, 0.03, -0.01], [0.03, 1.03, -0.03], [0.03, 0.01, 1.05]]}, {"site": "Si", "mean": 3.16, "tensor": [[3.06, -0.18, 0.26], [-0.05, 3.21, -0.04], [-0.21, 0.04, 3.22]]}, {"site": "O1", "mean": -1.74, "tensor": [[-1.32, 0.79, 0], [0.61, -2.8, 0], [0, 0, -1.1]]}, {"site": "O2", "mean": -1.71, "tensor": [[-1.79, -0.1, -0.59], [-0.1, -1.11, 0.07], [-0.63, 0.04, -2.24]]}, {"site": "O3", "mean": -1.63, "tensor": [[-1.67, -0.34, 0.11], [-0.37, -1.73, 0.12], [0.04, 0.09, -1.48]]}]}, "measured": ["Measured: refractive index 1.558 (low-temperature form, at 589 nm, greatest principal value).", "Measured: refractive index 1.547 (low-temperature form, at 589 nm, least principal value)."], "structure": {"cell": {"a": 5.805, "b": 14.633, "c": 4.779}, "sites": [["Li", "8d", 0.1518, 0.0572, 0], ["Si", "8d", 0.1557, 0.3521, 0.5021], ["O", "4c", 0.25, 0.25, 0.5604], ["O", "8d", 0.0942, 0.3626, 0.1664], ["O", "8d", 0.169, 0.0713, 0.5972]], "relaxed_in": "r²SCAN", "starting_structure": "a measured one from the Crystallography Open Database"}, "ground_state": {"method": "r²SCAN", "program": "dft", "energy_above_hull_meV_per_atom": 0, "magnetic_order": "none"}, "run_times": {"this_property": ["HSE06 single point (18 atoms, 15 k-points): 9 s on 16 vCPUs (AMD EPYC).", "HSE06 DFPT permittivity and Born charges with their ground state (18 atoms, 15 k-points, further k-points of its own for the field's response): 33 s on 16 vCPUs (AMD EPYC).", "Together these used 11 vCPU-minutes."]}}